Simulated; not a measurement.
{"formula": "NaLaSn2Se4", "space_group": "P2/m", "property": "spin–orbit splittings at the band edges", "method": {"name": "r²SCAN with spin–orbit coupling", "program": "dft", "known_error": "In our tests on 11 semiconductors with no atom heavier than tellurium, r²SCAN's split-off energies were typically 5% under the measured ones (in Carrier and Wei, arXiv:cond-mat/0403409), while its gaps are usually too narrow, and its spin splittings have had only one test against measurement (Sakano et al., arXiv:1205.3005)."}, "notes": ["The bands, and so the gap, were made self-consistent with spin–orbit coupling, with no atom moved.", "The crystal has an inversion, which with time reversal keeps every level twofold, so no band's spins are split.", "Coordinates of k are in the reciprocal axes of the conventional cell.", "The remaining notes are on the crystal's structure and ground state.", "The gap in r²SCAN+rVV10 is typically 20 to 30% too narrow, by our tests."], "values": {"r²SCAN_gap_without_the_coupling_eV": 1.2, "r²SCAN_gap_with_the_coupling_eV": 1.15, "valence_top_at": "zone-boundary point k = (0, 0, 0.5)", "conduction_bottom_at": "zone-boundary point k = (0, 0, 0.5)", "valence_spin_splitting_meV": 0, "valence_spin_splitting_coefficient_α_eV_Å": 0, "conduction_spin_splitting_meV": 0, "conduction_spin_splitting_coefficient_α_eV_Å": 0}, "structure": {"cell": {"a": 7.253, "b": 4.283, "c": 7.509, "beta": 108.73}, "sites": [["Na", "1a", 0, 0, 0], ["La", "1e", 0.5, 0.5, 0], ["Sn", "1f", 0, 0.5, 0.5], ["Sn", "1g", 0.5, 0, 0.5], ["Se", "2m", 0.2521, 0, 0.7529], ["Se", "2n", 0.255, 0.5, 0.2504]], "relaxed_in": "r²SCAN+rVV10", "starting_structure": "a calculated one from the Alexandria database"}, "ground_state": {"method": "r²SCAN+rVV10", "program": "dft", "energy_above_hull_meV_per_atom": 74, "magnetic_order": "none"}, "notes_on_the_results": {"notes": ["Without the coupling, neither edge is a threefold level that lies clear of the other bands, so no split-off energy is given."]}, "run_times": {"this_property": ["r²SCAN single point, 2 runs (8 atoms): 12 s (48 k-points) and 28 s (180 k-points) on 4 vCPUs (Intel Xeon).", "r²SCAN single point with band energies, 2 runs (8 atoms, 48 k-points): 17 s (bands at 28 k-points) and 28 s (bands at 109 k-points) on 4 vCPUs (Intel Xeon).", "r²SCAN+SOC single point with band energies (8 atoms, 48 k-points, with a search for the band edges over many further k-points): 12 s on 16 vCPUs (Intel Xeon).", "Together these used 8.9 vCPU-minutes."]}}